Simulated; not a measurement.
{"formula": "ThRuH6", "space_group": "R-3m", "property": "refractive index and optical absorption", "method": {"name": "r²SCAN by independent particles, moved to HSE06's gap, without excitons, local fields, phonons or spin–orbit coupling", "program": "dft", "known_error": "In our tests on 54 crystals with direct gaps over 1.2 eV, it missed the refractive index measured below the gap by 3% on average, while Abbe numbers were about a quarter too high, and absorption near the edge was often only half the measured."}, "notes": ["If this gap lies between the filled and the empty d levels of Ru, excitations within that shell can absorb light far below it.", "The onsets share the error of HSE06's gap. In our tests on 13 compounds of Ru, Rh or Os without moments, to which it gave under 2.3 eV, HSE06's gap was always wider than the measured one, by 0.35 eV on average.", "Coordinates of k are in the reciprocal axes of the conventional cell.", "The remaining notes are on the crystal's structure and ground state.", "The gap in r²SCAN is typically 20 to 30% too narrow, by our tests."], "structure": {"cell": {"a": 4.522, "c": 11.569}, "sites": [["Th", "3a", 0, 0, 0], ["Ru", "3b", 0, 0, 0.5], ["H", "18h", 0.1544, 0.8456, 0.2453]], "relaxed_in": "r²SCAN", "starting_structure": "a calculated one from the Alexandria database"}, "values": {"refractive_index_at_long_wavelengths": 2.77, "electronic_permittivity": 7.67, "refractive_index_at_589_nm": 2.94, "refractive_index_at_589_nm_by_polarisation": {"across c": 2.92, "along c": 2.98}, "birefringence_at_long_wavelengths": 0.049, "birefringence_at_589_nm": 0.06, "abbe_number": 14, "onset_of_direct_absorption_at_1_per_μm_eV": 3.62, "onset_above_band_gap_eV": 0.33, "onset_of_direct_absorption_at_10_per_μm_eV": 3.67, "direct_absorption_at_589_nm_per_μm": 0, "efficiency_of_an_ideal_solar_cell_0.5_μm_thick_by_direct_absorption_percent": 0.7}, "ground_state": {"method": "r²SCAN", "program": "dft", "energy_above_hull_meV_per_atom": 0, "magnetic_order": "none"}, "notes_on_the_results": {"notes": ["Every transition is moved up by 0.82 eV, which makes the least direct gap 3.62 eV, as in HSE06. The band gap in HSE06 is 3.28 eV, and without phonons nothing is absorbed between the two.", "The transition across r²SCAN's least direct gap, at a point near k = (0.25, 0.08, 0.01), is weak: its Kane energy 2|p|²/m is 0.62 eV, as a mean over polarisations (0.92 across c and 0.01 along c). The first transition at that point whose mean Kane energy is 1 eV or more lies 2.22 eV higher. But absorption is strong just above that gap, so the transition across the least direct gap doesn't describe the edge.", "The polarisations' onsets lie close together: their spread, from where one reaches 1 per μm to where all do, is 0.06 eV.", "Up to 11 eV, the mean ε₂, smoothed by 0.1 eV, has peaks of 14 at 5.2 eV and 8.2 at 8.2 eV."]}, "run_times": {"this_property": ["HSE06 single point with band energies (8 atoms, 5×5×5 k-mesh, bands at 8 k-points): 13 s on 16 vCPUs (Intel Xeon).", "r²SCAN single point with independent-particle optics (8 atoms, 6×6×6 k-mesh, 53 bands, k·p interpolation between the k-points): 16 s on 4 vCPUs (AMD EPYC).", "r²SCAN single point with independent-particle optics (8 atoms, 6×6×6 k-mesh, 1 k-point for the optics, 29 empty bands): 5 s on 4 vCPUs (AMD EPYC).", "Together these used 4.9 vCPU-minutes."]}}